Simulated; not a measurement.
{"formula": "BaSr7MnTi7O24", "space_group": "R3m", "property": "phonon spectrum", "method": {"name": "harmonic phonons by finite displacements in r²SCAN+U", "program": "The DFT code for the forces and phonopy 4.13 for the interpolation, with our own scripts for the force constants and sums", "known_error": "In our tests of r²SCAN on magnetic insulators, mostly with a U, the highest optical frequency at Γ, without any longitudinal shift, was typically 1% from the measured one and at worst 35% (17 crystals), and the entropy, which lacks the spins' part, up to 22% too low (4)."}, "notes": ["The force constants are from frozen waves at 4 distinct wavevectors, on a superlattice that is at least 15 Å across.", "The LO–TO splitting is from Born charges and ε∞ found by perturbation theory with PBEsol+U, on the crystal as relaxed in PBEsol+U, with a U of 3.9 eV on Mn, so the longitudinal modes and the highest frequency are less sure than the rest.", "The sums over the modes are given whether or not the crystal survives to each temperature, and leave out anharmonicity, thermal expansion and the spins' part.", "But for a few atoms, the crystal's cell is nearly 8 copies of a smaller one.", "The smaller cell's bands and phonon branches are folded into this one's zone, so a gap may be direct, or a state or mode lie at Γ, only by that folding.", "An instability between the calculated wavevectors could be missed, as could a weak one to a uniform strain.", "The Debye temperature is that of a Debye spectrum with the same mean frequency, and can lie far from the usual one, which rests on the sound waves.", "The dispersion's lines are in the reciprocal axes of the conventional cell, and run from Γ up to the wave that doubles the primitive cell. A point with * is interpolated, which is least sure for the lowest branches, and can make a real mode imaginary. At ζ = 0 the longitudinal modes have their shift for that direction. Only the lowest and the highest modes are listed, and … stands for the rest.", "Wavevectors q are in the reciprocal axes of the conventional cell.", "The remaining notes are on the crystal's structure and ground state.", "In our tests on oxides, the gap in r²SCAN with a U missed measured ones by 0.5 eV on average, and was about as often too wide as too narrow.", "r²SCAN+U can choose the wrong magnetic order, or give one to a crystal that really has none."], "caution": "Some of these results are doubtful; see the notes after them.", "values": {"has_imaginary_modes": null, "highest_frequency_cm-1": 835, "optical_frequencies_at_gamma_cm-1": [19, 40, 40, 71, 75, 76, 76, 97, 97, 102, 106, 106, 107, 109, 109, 110, 112, 112, 113, 116, 116, 119, 120, 120, 123, 123, 131, 135, 138, 138, 140, 140, 140, 159, 159, 166, 168, 170, 170, 172, 173, 173, 188, 192, 192, 200, 202, 202, 262, 262, 266, 266, 270, 270, 274, 274, 282, 284, 284, 284, 304, 311, 311, 322, 322, 323, 328, 329, 329, 330, 331, 331, 341, 341, 344, 412, 416, 416, 439, 439, 439, 444, 449, 449, 463, 467, 467, 470, 470, 475, 479, 479, 483, 486, 486, 490, 492, 492, 497, 498, 498, 511, 511, 516, 526, 526, 526, 546, 546, 546, 715, 740, 740, 781, 801, 801, 835], "frequencies_at_zone_boundary_cm-1": {"q = (1/2, 0, 1/2)": [52, 68, 68, 75, 76, 88, 99, 102, 106, 108, 111, 112, 113, 113, 114, 119, 123, 123, 124, 125, 125, 125, 126, 127, 128, 130, 133, 136, 137, 140, 143, 148, 156, 158, 164, 165, 166, 167, 174, 175, 177, 180, 183, 183, 188, 208, 223, 230, 235, 239, 241, 251, 252, 254, 261, 274, 277, 280, 281, 287, 288, 290, 293, 298, 302, 303, 304, 325, 328, 331, 332, 334, 364, 371, 381, 386, 388, 392, 394, 394, 404, 405, 409, 409, 442, 443, 452, 459, 466, 466, 467, 473, 475, 478, 480, 490, 495, 500, 500, 502, 503, 503, 506, 509, 515, 516, 522, 522, 524, 527, 530, 530, 719, 746, 769, 770, 788, 792, 815, 829], "q = (0, 1/2, 1)": [82, 88, 89, 89, 89, 94, 95, 96, 106, 109, 110, 114, 114, 119, 121, 121, 123, 124, 125, 127, 128, 131, 134, 135, 139, 149, 151, 153, 164, 165, 166, 170, 170, 173, 176, 177, 180, 184, 184, 193, 195, 197, 198, 206, 210, 221, 226, 231, 233, 234, 241, 246, 251, 254, 257, 263, 288, 299, 301, 306, 308, 308, 314, 315, 318, 323, 326, 326, 337, 348, 349, 353, 355, 356, 364, 366, 378, 391, 395, 396, 397, 405, 407, 407, 407, 408, 412, 413, 461, 474, 475, 489, 492, 495, 495, 496, 497, 497, 498, 502, 503, 506, 509, 509, 510, 513, 514, 515, 521, 521, 524, 537, 726, 770, 775, 787, 798, 811, 813, 821], "q = (0, 0, 3/2)": [102, 102, 102, 106, 106, 107, 107, 108, 108, 110, 110, 110, 111, 111, 111, 114, 114, 114, 117, 118, 118, 120, 122, 122, 162, 162, 163, 169, 169, 172, 172, 174, 180, 180, 181, 183, 188, 190, 190, 193, 195, 195, 201, 201, 203, 228, 230, 230, 283, 285, 285, 296, 296, 298, 306, 306, 306, 310, 310, 314, 314, 315, 315, 318, 318, 320, 324, 329, 329, 336, 336, 338, 376, 376, 376, 376, 378, 379, 379, 381, 381, 381, 382, 382, 383, 387, 389, 389, 472, 473, 473, 483, 487, 487, 489, 493, 500, 500, 500, 505, 505, 508, 510, 510, 510, 515, 515, 522, 522, 525, 525, 527, 731, 789, 793, 793, 809, 815, 815, 824]}, "dispersion_cm-1": {"(ζ, 0, 0)": {"ζ = 0": [0, 0, 0, 19, 40, 40, 71, 75, 76, 97, 97, 102, 106, 106, 107, 109, 109, 110, 112, 112, "…", 754, 781, 801, 802, 835], "ζ = 3/4*": [86, 88, 90, 91, 99, 103, 105, 105, 107, 111, 111, 112, 113, 115, 115, 118, "…", 782, 799, 804, 818, 829], "ζ = 3/2": [82, 88, 89, 89, 89, 94, 95, 96, 106, 109, 110, 114, 114, 119, 121, 121, "…", 787, 798, 811, 813, 821]}, "(ζ, ζ, 0)": {"ζ = 0": [0, 0, 0, 19, 40, 40, 71, 75, 76, 97, 97, 102, 106, 106, 107, 109, 109, 110, 112, 112, "…", 754, 781, 801, 802, 835], "ζ = 1/3*": [67, 74, 89, 93, 96, 98, 99, 103, 106, 108, 108, 113, 114, 116, 116, "…", 775, 794, 805, 811, 830], "ζ = 1/2": [82, 88, 89, 89, 89, 94, 95, 96, 106, 109, 110, 114, 114, 119, 121, 121, "…", 787, 798, 811, 813, 821]}, "(0, 0, ζ)": {"ζ = 0": [0, 0, 0, 19, 40, 40, 75, 76, 76, 97, 97, 102, 106, 106, 106, 109, 109, 110, 111, 112, 112, 116, 116, 119, "…", 740, 740, 741, 782, 801, 801, 835], "ζ = 3/4*": [70, 70, 95, 95, 102, 103, 104, 104, 105, 108, 111, 111, 112, 114, 114, 117, 118, 120, 120, 122, 122, 122, "…", 757, 766, 766, 797, 810, 810, 833], "ζ = 3/2": [102, 102, 102, 106, 106, 107, 107, 108, 108, 110, 110, 110, 111, 111, 111, 114, 114, 114, 117, 118, 118, 120, 122, 122, "…", 789, 793, 793, 809, 815, 815, 824]}}, "density_of_states": {"bin_width_cm-1": 50, "percent_of_modes": [0, 5, 19, 11, 9, 8, 8, 7, 6, 10, 11, 0, 0, 0, 1, 3, 2]}, "mean_frequency_cm-1": 320, "mean_frequency_by_element_cm-1": {"Ba": 131, "Sr": 125, "Mn": 322, "Ti": 303, "O": 390}, "debye_temperature_of_the_mean_frequency_K": 614, "widest_gap_cm-1": 161, "branch_groups": [{"branches": 112, "range_cm-1": [0, 546], "kinetic_energy_percent": {"O": 58, "Sr": 19, "Ti": 18}}, {"branches": 8, "range_cm-1": [707, 835], "kinetic_energy_percent": {"O": 94}}], "zero_point_energy_meV_per_atom": 59.6, "vibrational_free_energy_meV_per_atom": {"50 K": 59, "100 K": 58, "200 K": 47, "298 K": 29, "600 K": -65, "1000 K": -246}, "vibrational_entropy_J_per_K_mol_atoms": {"50 K": 1.3, "100 K": 5.5, "200 K": 14.3, "298 K": 21.6, "600 K": 37.0, "1000 K": 49.2}, "isochoric_heat_capacity_J_per_K_mol_atoms": {"50 K": 3.4, "100 K": 9.1, "200 K": 16.4, "298 K": 20.0, "600 K": 23.4, "1000 K": 24.4}, "isochoric_specific_heat_at_298_K_J_per_g_K": 0.524, "mean_on_site_force_constant_N_per_m": {"Ba": 162, "Sr": 98, "Mn": 388, "Ti": 319, "O": 175}, "rms_displacement_along_one_axis_at_298_K_Å": null, "rms_displacement_along_one_axis_at_0_K_Å": null, "rms_displacement_by_axis_at_298_K_Å": null}, "structure": {"cell": {"a": 11.054, "c": 13.536}, "sites": [["Ba", "3a", 0, 0, -0.0001], ["Sr", "3a", 0, 0, 0.4972], ["Sr", "9b", 0.1657, 0.8343, 0.3312], ["Sr", "9b", 0.168, 0.832, 0.8323], ["Mn", "3a", 0, 0, 0.2493], ["Ti", "3a", 0, 0, 0.7475], ["Ti", "9b", 0.1659, 0.8341, 0.5815], ["Ti", "9b", 0.168, 0.832, 0.0818], ["O", "9b", 0.0831, 0.9169, 0.6643], ["O", "9b", 0.083, 0.917, 0.1693], ["O", "9b", 0.2488, 0.7512, 0.4966], ["O", "9b", 0.2517, 0.7483, 0.9982], ["O", "18c", 0.0004, 0.2534, 0.9988], ["O", "18c", 0.0847, 0.4176, 0.1651]], "relaxed_in": "r²SCAN+U (U = 1.7 eV on Mn and 1.4 eV on Ti)", "starting_structure": "a calculated one from the Materials Project"}, "ground_state": {"method": "r²SCAN+U", "program": "dft", "energy_above_hull_meV_per_atom": 9, "magnetic_order": "antiferromagnetic"}, "notes_on_the_results": {"notes": ["The optical frequencies at Γ are without the shift of the longitudinal modes, which takes none above the highest.", "The zone's boundary is listed only where a wave doubles the cell. The softest mode there has 99% of its kinetic energy on O. O moves furthest.", "A mode at Γ or on the zone's boundary is too soft, beside the calculation's noise, to be sure of its frequency or that it's real, so the displacements are unsettled and may be far off, and the sums at 50 to 200 K are less sure than the rest.", "The forces are those of its calculated antiferromagnetic order at 0 K."]}, "run_times": {"this_property": ["r²SCAN+U single point, 213 runs (spin-polarised): from 1.7 min (80 atoms, 32 k-points) to 18 min (160 atoms, 16 k-points) on 16 vCPUs, summing to 22 h.", "PBEsol+U single point (80 atoms, 2×2×2 k-mesh, spin-polarised): 66 s on 4 vCPUs (AMD EPYC).", "PBEsol+U single point (80 atoms, 50 k-points, spin-polarised): 97 s on 16 vCPUs (Intel Xeon).", "PBEsol+U relaxation (80 atoms, 2×2×2 k-mesh, spin-polarised, 6 steps): 37 s on 16 vCPUs (Intel Xeon).", "PBEsol+U single point with band energies, 2 runs (80 atoms, 50 k-points, spin-polarised): 92 s (bands at 3 k-points) and 1.8 min (bands at 13 k-points) on 16 vCPUs.", "PBEsol+U DFPT permittivity and Born charges with their ground state (80 atoms, 16 k-points, further k-points of its own for the field's response, spin-polarised): 6.5 min on 16 vCPUs (Intel Xeon).", "phonopy, phonon spectrum and thermal properties from given force constants (40 atoms): 5 s on 4 vCPUs (AMD EPYC).", "phonopy, phonon density of states from given force constants (40 atoms): 2 s on 4 vCPUs (AMD EPYC).", "phonopy, phonon dispersion from given force constants (40 atoms): 2 s on 4 vCPUs (AMD EPYC).", "Together these used 359 vCPU-hours."]}}